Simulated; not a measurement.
{"formula": "FrLuF4", "space_group": "C2/c", "property": "refractive index and optical absorption", "method": {"name": "r²SCAN by independent particles, moved to HSE06's gap, without excitons, local fields, phonons or spin–orbit coupling", "program": "dft", "known_error": "In our tests on 54 crystals with direct gaps over 1.2 eV, it missed the refractive index measured below the gap by 3% on average, while Abbe numbers were about a quarter too high, and absorption near the edge was often only half the measured."}, "notes": ["r²SCAN puts lutetium's filled 4f level too high, so it may form the valence top here or mix into it, where a real crystal's doesn't.", "The onsets rest on HSE06's gap, which is too narrow in such halides, and leave out excitons, which lower a real edge and so take back part of that error. In our tests on five, that gap lay from 1.5 eV under the measured edge of absorption to 0.3 above it.", "The remaining notes are on the crystal's structure and ground state.", "Nearly all the compounds of Fr from which the hull is built are copies of like elements' compounds, so a missing competing phase is likelier than usual.", "r²SCAN puts Lu's filled 4f levels above fluorine's 2p band, so a fluoride's gap can be too narrow in r²SCAN. In our tests two Lu fluorides' gaps lay 1.2 to 1.3 eV under those with Y in place of Lu, against 0.2 to 0.3 in HSE06.", "The gap of a halide in r²SCAN is typically 25 to 35% too narrow, by our tests.", "With spin–orbit coupling a gap in r²SCAN is usually too narrow, so it needn't be nearer the real one than the gap without."], "caution": "Some of these results are doubtful; see the notes after them.", "structure": {"cell": {"a": 8.771, "b": 12.803, "c": 5.651, "beta": 123.09}, "sites": [["Fr", "4e", 0, 0.1414, 0.25], ["Lu", "4e", 0, 0.5833, 0.25], ["F", "8f", 0.1502, 0.307, 0.6996], ["F", "8f", 0.1643, 0.4636, 0.1865]], "relaxed_in": "r²SCAN", "starting_structure": "a guess, made by putting other elements into another crystal's structure, with its cell estimated from like compounds, by learned potentials and a fit to DFT's volumes"}, "values": {"refractive_index_at_long_wavelengths": 1.47, "electronic_permittivity": 2.17, "refractive_index_at_589_nm": 1.48, "refractive_index_at_589_nm_by_polarisation": {"at 57° from a": 1.47, "along b": 1.48, "at 24° from c": 1.49}, "birefringence_at_long_wavelengths": 0.021, "birefringence_at_589_nm": 0.022, "abbe_number": 89, "onset_of_direct_absorption_at_1_per_μm_eV": 7.83, "onset_above_band_gap_eV": 0.22, "onset_of_direct_absorption_at_10_per_μm_eV": 9.6, "direct_absorption_at_589_nm_per_μm": 0, "efficiency_of_an_ideal_solar_cell_0.5_μm_thick_by_direct_absorption_percent": 0.0}, "ground_state": {"method": "r²SCAN", "program": "dft", "energy_above_hull_meV_per_atom": 72, "magnetic_order": "none"}, "notes_on_the_results": {"notes": ["Every transition is moved up by 1.58 eV, which makes the least direct gap 7.63 eV, as in HSE06. That is also its band gap, to within 0.02 eV.", "The transition across r²SCAN's least direct gap, at Γ, is weak: its Kane energy 2|p|²/m is 0.76 eV, as a mean over polarisations. That is summed over the 3 transitions within about 0.03 eV of the lowest. The first transition at that point whose mean Kane energy is 1 eV or more lies 1.37 eV higher.", "Some polarisation reaches 1 per μm at 7.70 eV, and at 8.00 eV all of them do, a spread of 0.30 eV. The first polarisation lies at 8° from a and the last nearly perpendicular to the ab plane, 89° apart.", "Up to 15 eV, the mean ε₂, smoothed by 0.1 eV, has a peak of 2.9 at 13.5 eV.", "Spin–orbit coupling, which is left out, narrows the least direct gap by 0.24 eV, and may move the onsets by as much."]}, "run_times": {"this_property": ["HSE06 single point with band energies (12 atoms, 24 k-points, bands at 2 k-points): 35 s on 16 vCPUs (Intel Xeon).", "r²SCAN single point with independent-particle optics, 2 runs (12 atoms, 75 k-points): 45 s (1 k-point for the optics, 43 empty bands) and 11 min (65 empty bands, k·p interpolation between the k-points) on 4 vCPUs (Intel Xeon).", "Together these used 57 vCPU-minutes."]}}